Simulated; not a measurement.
{"formula": "K2PtO2", "space_group": "Immm", "property": "electric field gradients and quadrupole couplings", "method": {"name": "r²SCAN", "program": "dft", "known_error": "In our tests on 74 crystals, 83 quadrupole couplings of various elements lay typically 10% from the measured ones, and within 25% four times in five, though small ones can be far off."}, "notes": ["The gradients are for atoms at rest. Vzz is the tensor's principal value of largest size. A coupling is the size of eQVzz/h, for the isotope's tabulated quadrupole moment Q (Stone, IAEA, INDC(NDS)-0833, 2021).", "Spin–orbit coupling is left out, which can move the gradients at and beside Pt. In our tests it moved some heavy elements' by next to nothing, and Bi's in Bi₂Se₃ by over half.", "The remaining notes are on the crystal's structure and ground state.", "In our tests on compounds of Rh, Ir, Pd, Pt or Au with oxygen or a halogen, the gap in r²SCAN was typically 30 to 50% narrower than HSE06's, which may itself be too wide."], "structure": {"cell": {"a": 3.19, "b": 5.989, "c": 8.588}, "sites": [["K", "4i", 0, 0, 0.3252], ["Pt", "2b", 0, 0.5, 0.5], ["O", "4g", 0, 0.2182, 0]], "relaxed_in": "r²SCAN", "starting_structure": "a calculated one from the Alexandria database"}, "values": {"sites": {"K": {"Vzz_1e21_V_per_m2": 1.2, "asymmetry": 0.7, "Vzz_axis": "along a", "isotope": "39K", "quadrupole_coupling_size_MHz": 1.76, "highest_NQR_line_MHz": 0.948}, "Pt": {"Vzz_1e21_V_per_m2": null}, "O": {"Vzz_1e21_V_per_m2": -9.61, "asymmetry": 0.76, "isotope": "17O", "quadrupole_coupling_size_MHz": 5.95, "highest_NQR_line_MHz": 1.64}}}, "ground_state": {"method": "r²SCAN", "program": "dft", "energy_above_hull_meV_per_atom": 0, "magnetic_order": "none"}, "notes_on_the_results": {"notes": ["In 10²¹ V/m², Vzz comes out as −9.5 (asymmetry 0.22) at Pt. That isn't given as a value, since it's what is left of large parts that cancel, on which our codes have disagreed.", "The remaining notes are on the crystal's structure and ground state.", "An estimate puts this formula's other structure higher. It rests on a stored DFT result in the DFT code's r²SCAN+rVV10, shifted by a fit to the scale of the DFT code's r²SCAN. Only the shift depends on a structure that a learned potential relaxed."]}, "run_times": {"this_property": ["r²SCAN single point with electric field gradients (5 atoms, 576 k-points): 12 s on 4 vCPUs (Intel Xeon)."]}}